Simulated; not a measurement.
{"formula": "Li2UV2S6", "space_group": "C2/m", "property": "Bader charges", "method": {"name": "r²SCAN, with Bader's analysis of the density", "program": "our DFT code", "known_error": "In our tests on over 100 crystals, our DFT code's and VASP's mean charges of an element differed by 0.01 e in the median, and by about 0.3 e at most, in perchlorates, where our DFT code's match a calculation with all the electrons."}, "notes": ["A Bader charge is not an oxidation state: in a salt it's usually smaller, and in an alloy it also counts how the atoms share the space.", "Our own script averages the atoms' charges, and gives any maximum of the density on a bond between two like atoms of a non-metal or metalloid to those atoms.", "The values leave out spin–orbit coupling.", "The remaining notes are on the crystal's structure and ground state.", "A partly filled 5f shell has several states in r²SCAN, and a calculation can end in one that is up to 0.1 eV per atom above the lowest, with another gap and another ranking of the magnetic orders.", "The ground state's moments on uranium are the spins alone, without the orbital moments that spin–orbit coupling brings. The real moments on uranium, and their order, may be quite different, or they may vanish.", "r²SCAN puts the filled 5f levels of uranium too high and the empty ones too low, so the real gap may be much wider than r²SCAN's.", "r²SCAN can choose the wrong magnetic order, or give one to a crystal that really has none."], "caution": "The crystal's structure or ground state is in some doubt; see the notes after the results.", "values": {"mean_charges_e": {"Li": 0.91, "U": 2.11, "V": 1.47, "S": -1.14}, "mean_basin_volumes_Å3": {"Li": 3.7, "U": 18.1, "V": 10.1, "S": 27.1}}, "structure": {"cell": {"a": 6.277, "b": 10.758, "c": 6.489, "beta": 108.05}, "sites": [["Li", "4g", 0, 0.173, 0], ["U", "2c", 0, 0, 0.5], ["V", "4h", 0, 0.3446, 0.5], ["S", "4i", 0.2723, 0, 0.2577], ["S", "8j", 0.2554, 0.3205, 0.2727]], "relaxed_in": "r²SCAN", "starting_structure": "a calculated one from the Alexandria database"}, "ground_state": {"method": "r²SCAN", "program": "our DFT code", "energy_above_hull_meV_per_atom": 0, "magnetic_order": "antiferromagnetic", "kind_of_order_is_decided_in_this_method": false}, "notes_on_the_results": {"notes": ["The remaining notes are on the crystal's structure and ground state.", "The magnetic order is undecided, since the lowest states are too close to rank with confidence.", "The gap depends on the order: in r²SCAN and on the same k-points, another state, with a net moment of 6.0 μB per formula unit, has a gap that is 0.11 eV narrower."]}, "run_times": {"this_property": ["Our DFT code, r²SCAN single point with Bader charges (22 atoms, 96 k-points, spin-polarised): 51 s on 16 vCPUs (Intel Xeon)."]}}